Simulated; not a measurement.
{"formula": "Na2PtBr4", "space_group": "I4/mmm", "property": "effective masses", "method": {"name": "r²SCAN+rVV10 without spin–orbit coupling or phonons, as the bare bands' conductivity masses, averaged over each edge's carriers at 300 K", "program": "The DFT code and BoltzTraP2 26.3.1", "known_error": "In our tests against HSE06 with spin–orbit coupling, r²SCAN's mean masses were 8% off for the electrons of 12 semiconductors and 13% off for the holes of nine, which were mostly too light."}, "notes": ["A carrier's mass is the harmonic mean over directions.", "The distance to the next band is the least at one k-point, among the states within 0.1 eV of the edge.", "Spin–orbit coupling on its heavy atoms can change the masses markedly.", "Coordinates of k are in the reciprocal axes of the conventional cell.", "The remaining notes are on the crystal's structure and ground state.", "In our tests on compounds of Rh, Ir, Pd, Pt or Au with oxygen or a halogen, the gap in r²SCAN+rVV10 was typically 30 to 50% narrower than HSE06's, which may itself be too wide.", "With spin–orbit coupling a gap in r²SCAN+rVV10 is usually too narrow, so it needn't be nearer the real one than the gap without."], "caution": "Some of these results are doubtful; see the notes after them.", "values": {"electron_mass_mₑ": 0.65, "electron_masses_by_direction_mₑ": {"in the ab plane": 0.45, "along c": 6.0}, "electron_density_of_states_mass_mₑ": 1.5, "effective_density_of_conduction_states_at_300_K_per_cm3": 4.6e+19, "conduction_bottom_at": "zone-boundary point k = (0.5, 0.5, 0.5)", "distance_to_the_next_conduction_band_eV": 3.89, "hole_mass_mₑ": 2.9, "hole_masses_by_direction_mₑ": {"in the ab plane": 8.7, "along c": 1.2}, "hole_density_of_states_mass_mₑ": 10, "effective_density_of_valence_states_at_300_K_per_cm3": 8.1e+20, "valence_top_at": "near k = (0.75, 0, 0)", "distance_to_the_next_valence_band_eV": 0.0}, "structure": {"cell": {"a": 7.079, "c": 7.687}, "sites": [["Na", "4d", 0, 0.5, 0.25], ["Pt", "2a", 0, 0, 0], ["Br", "8h", 0.2435, 0.2435, 0]], "relaxed_in": "r²SCAN+rVV10", "starting_structure": "a calculated one from the Alexandria database"}, "ground_state": {"method": "r²SCAN+rVV10", "program": "dft", "energy_above_hull_meV_per_atom": 77, "magnetic_order": "none"}, "notes_on_the_results": {"notes": ["HSE06 puts the valence top at zone-boundary point k = (0.5, 0.5, 0), so the holes' masses may differ from these."]}, "run_times": {"this_property": ["r²SCAN+rVV10 single point with band energies, 3 runs (7 atoms, 75 k-points): from 3 s (bands at 1 k-point) to 7 s (bands at 36 k-points) on 4 vCPUs (AMD EPYC), summing to 16 s.", "r²SCAN+rVV10 single point with band energies, 4 runs (7 atoms, 75 k-points): from 7 s (bands at 177 k-points) to 11 s (bands at 320 k-points) on 16 vCPUs (Intel Xeon), summing to 33 s.", "BoltzTraP2, band interpolation and Boltzmann transport (7 atoms, 4 bands, 501 irreducible k-points): 15 s on 4 vCPUs (AMD EPYC).", "Together these used 11 vCPU-minutes."]}}